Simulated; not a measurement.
{"formula": "Rh3In2Sn", "space_group": "P-3m1", "property": "electric field gradients and quadrupole couplings", "method": {"name": "r²SCAN", "program": "dft", "known_error": "In our tests on 74 crystals, none a known magnet or with a U, 83 quadrupole couplings lay typically 10% from the measured ones, but small ones can be far off, and in four salts with nearly degenerate d orbitals Fe's Mössbauer splittings were mostly 1.6 to 3 times too large."}, "notes": ["The gradients are for atoms at rest. Vzz is the tensor's principal value of largest size. A coupling is the size of eQVzz/h, for the isotope's tabulated quadrupole moment Q (Stone, IAEA, INDC(NDS)-0833, 2021). A site's number counts its element's sites in the structure's order.", "Spin–orbit coupling is left out, which can move the gradients at and beside In and Sn. In our tests it moved some heavy elements' by next to nothing, and Bi's in Bi₂Se₃ by over half.", "The gradients are those of the magnetic state, whose order, uneven filling of the orbitals or slight distortion can give a site a gradient or an asymmetry that the structure's symmetry forbids. Where it makes a site's atoms differ, the largest is given. An NQR line leaves out the hyperfine field of that order, which would split it."], "caution": "Some of these results are doubtful; see the notes after them.", "structure": {"cell": {"a": 4.544, "c": 5.571}, "sites": [["Rh", "1a", 0, 0, 0], ["Rh", "2d", "1/3", "2/3", 0.3443], ["In", "2d", "1/3", "2/3", 0.8418], ["Sn", "1b", 0, 0, 0.5]], "relaxed_in": "r²SCAN", "starting_structure": "a calculated one from the Alexandria database"}, "values": {"sites": {"Rh1": {"Vzz_1e21_V_per_m2": 1.27, "asymmetry": 0.0}, "Rh2": {"Vzz_1e21_V_per_m2": -0.62, "asymmetry": 0.0}, "In": {"Vzz_1e21_V_per_m2": -0.54, "asymmetry": 0.0, "Vzz_axis": "along c (towards a neighbouring Rh)", "isotope": "115In", "quadrupole_coupling_size_MHz": 10.1, "highest_NQR_line_MHz": 1.68}, "Sn": {"Vzz_1e21_V_per_m2": 1.79, "asymmetry": 0.0}}}, "ground_state": {"method": "r²SCAN", "program": "dft", "energy_above_hull_meV_per_atom": 58, "magnetic_order": "ferromagnetic", "kind_of_order_is_decided_in_this_method": false}, "notes_on_the_results": {"notes": ["By Löwdin's projections, In's p orbital along the axis of Vzz holds 0.71 electrons, and the two across it 0.71 each on average. These counts move charge from anions to cations, so they compare only between sites with like neighbours, and to about 0.03 electron. In our tests an imbalance of under 0.2 electron followed the gradient poorly.", "At Rh1, Rh2 and Sn, a coarser mesh of k-points may change the gradient by up to a quarter, or by 0.04 × 10²¹ V/m² where it is small.", "The remaining notes are on the crystal's structure and ground state.", "The magnetic order is undecided, since the lowest states are too close to rank with confidence. DFT often gives a metal weak moments that the real one lacks, so this one's may not be real."]}, "run_times": {"this_property": ["r²SCAN single point with electric field gradients, 2 runs (6 atoms, spin-polarised): 43 s (2,304 k-points) and 51 s (3,888 k-points) on 16 vCPUs (AMD EPYC).", "r²SCAN single point (6 atoms, 972 k-points, spin-polarised): 72 s on 4 vCPUs (AMD EPYC).", "Together these used 30 vCPU-minutes."]}}